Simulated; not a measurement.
{"formula": "Sr6Sb2PSe", "space_group": "P2_1/c", "property": "magnetic ground state among collinear orders", "method": {"name": "r²SCAN+rVV10", "program": "dft", "known_error": "On metals with no moment on V to Ni or in an f shell in our tests, it told rightly whether a magnet has a net moment or is an antiferromagnet in 4 of 7, gave moments to 7 of 18 that have no magnetic order, and made weak magnets' moments several times too large. Its competing phases and elements may have used any of our builds. Put on one zero, their energies agreed within 0.13 meV per atom in nine of ten, but about one magnetic run in fifty ended in another state."}, "notes": ["The moments are spins alone, and a site's is that within a sphere whose radius is about 0.4 of its atom's shortest bond.", "A label such as Sr1 counts that element's sites, in the structure's order.", "The values with spin–orbit coupling rest on a further run, with no atom moved and the spins started along c. All the others leave it out.", "The polarisation is averaged over about 0.1 eV."], "caution": "Some of these results are doubtful; see the notes after them.", "values": {"magnetic_order": "ferromagnetic", "kind_of_order_is_decided_in_this_method": false, "net_moment_μB_per_formula_unit": 0.99, "magnetisation_T": 0.032, "site_moments_μB": {"Sr1": 0.03}, "spin_polarisation_at_fermi_level_percent": 96, "with_spin_orbit": {"net_spin_moment_μB_per_formula_unit": 0.97}, "without_it_on_the_same_k_points": {"net_spin_moment_μB_per_formula_unit": 0.97}, "list_of_orders": [{"order": "parallel spins", "energy_meV_per_magnetic_atom": 0}, {"order": "no moments", "energy_meV_per_magnetic_atom": 18.9}]}, "structure": {"cell": {"a": 7.606, "b": 8.584, "c": 13.392, "beta": 124.3}, "sites": [["Sr", "4e", 0.1113, 0.0509, 0.2456], ["Sr", "4e", 0.2375, 0.6957, 0.0644], ["Sr", "4e", 0.3822, 0.1825, 0.0644], ["Sb", "4e", 0.2893, 0.0958, 0.7481], ["P", "2a", 0, 0, 0], ["Se", "2d", 0.5, 0, 0.5]], "relaxed_in": "r²SCAN+rVV10", "starting_structure": "a calculated one from the Alexandria database"}, "ground_state": {"method": "r²SCAN+rVV10", "program": "dft", "energy_above_hull_meV_per_atom": 98}, "notes_on_the_results": {"notes": ["A rougher run with slight opposed spins ended close enough in energy to parallel spins that those may not be the lowest, so the kind of order isn't decided.", "By their coarse meshes of k-points, the list's energies can be several meV off.", "DFT often gives a metal weak moments that the real one lacks, so this one's may not be real.", "This is the lowest state found from nine collinear starts. The list's distances and energies, per Sr, are from rougher runs with fewer k-points, on the structure relaxed from parallel spins. With the two compared states relaxed and with the full k-points, the best other state lies 18.8 meV per Sr higher. Most of the moment lies outside the spheres of the atoms that count as magnetic, so these energies aren't couplings between those atoms' spins. One rougher run, whose opposed spins are slight within the atomic spheres, ended 4.7 meV per Sr above parallel spins, and isn't counted among the other states. So parallel spins may lead by less or not at all.", "It isn't a half-metal: the minority spin has a gap of 1.42 eV, but the Fermi level lies 0.09 eV above it."]}}